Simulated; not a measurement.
{"formula": "TiTe2", "space_group": "P-3m1", "property": "relaxed structure and ground state", "method": {"name": "r²SCAN", "program": "ABINIT 10.8.3", "in_general": "The crystal is relaxed with density functional theory in ABINIT, a plane-wave PAW code, using r²SCAN, a meta-GGA functional, with spin. DFT starts from a learned potential's guess (PET-MAD or PET-OMat) where that lies near the starting structure, and from the starting structure too where the guess goes far. A few collinear magnetic orders are tried wherever a moment survives, and the relaxation keeps the starting symmetry unless such an order lowers it. All this is at 0 K, for perfectly ordered crystals, without zero-point energy, spin–orbit coupling, a Hubbard U or long-range dispersion forces. ABINIT's PAW files are the JTH set, which was made with PBE."}, "structure": {"cell": {"a": 3.819, "c": 7.022}, "sites": [["Ti", "1a", 0, 0, 0], ["Te", "2d", "1/3", "2/3", 0.2417]], "relaxed_in": "r²SCAN", "starting_structure": "a measured one from the Crystallography Open Database", "before_relaxation": {"space_group": "P-3m1", "cell": {"a": 3.777, "c": 6.498}, "sites": [["Ti", "1a", 0, 0, 0], ["Te", "2d", "1/3", "2/3", 0.2628]]}}, "values": {"volume_Å3_per_atom": 29.56, "density_g_per_cm3": 5.68, "formation_energy_eV_per_atom": -0.829, "band_gap_eV": 0.0, "magnetic_order": "none"}, "measured": ["Measured at an unlisted temperature: a = 3.777 Å and c = 6.498 Å (Arnaud and Chevreton, Journal of Solid State Chemistry, 1981; COD 1008063). The relaxed volume is 10.5% larger. In the measured cell, the relaxed fractional coordinates put every atom within 0.14 Å of its measured place."], "notes_on_the_results": {"notes": ["Relaxed TiTe₂: space group P-3m1, 3 atoms in the primitive cell, 29.56 Å³ per atom, 5.68 g/cm³", "Neighbours: Ti has 6 Te at 2.78 Å [TiTe₆ octahedron, angles 87 to 93°]. Te has 3 Ti at 2.78 Å. The shortest Ti–Ti distance is 3.82 Å.", "The strongest bonds, judged by their lengths, form layers, and the shortest contact between those is Te–Te at 4.24 Å.", "Formation energy: −0.829 eV per atom, from ω-Ti (space group P6/mmm, lower in r²SCAN than its usual form) and trigonal Te (space group P3_121).", "Magnetism: no moments. Weak ones appear on a coarse mesh of k-points, but not on the finest.", "Band gap (r²SCAN): none, so it is a metal. The density of states at the Fermi level, averaged over about 0.1 eV, is 0.39 per eV per atom."]}, "run_times": {"this_calculation": ["ABINIT, r²SCAN single point, 4 runs (3 atoms, light settings): from 50 s (375 k-points) to 98 s (375 k-points, spin-polarised) on 16 vCPUs (AMD EPYC), summing to 4.8 min.", "The learned potential PET-OMat, finite-difference Hessian to precondition DFT's relaxation, 4 runs (3 atoms): 11 to 15 s each on 4 vCPUs (AMD EPYC), summing to 54 s.", "ABINIT, r²SCAN relaxation, 4 runs (3 atoms, spin-polarised): from 9.2 min (288 k-points, 6 steps) to 36 min (1,536 k-points, 8 steps) on 16 vCPUs (AMD EPYC), summing to 88 min.", "ABINIT, r²SCAN single point with band energies (3 atoms, 576 k-points, bands at 161 k-points): 97 s on 16 vCPUs (AMD EPYC).", "Together these used 25 vCPU-hours."]}}